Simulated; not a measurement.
{"formula": "ZnGeAs2", "space_group": "I-42d", "property": "the gap and the moments in a hybrid functional", "method": {"name": "a hybrid functional, starting from the crystal as relaxed in r²SCAN", "program": "dft", "settings": {"hybrid": "r2SCANh"}, "run_in": "r²SCANh", "as_run": ["The DFT code calculated the crystal as relaxed in r²SCAN, with no atom moved, in r²SCANh, which has 10% exact exchange at every range, with the rest of exchange and correlation from r²SCAN."], "in_general": "Bands and any moments are made self-consistent in the hybrid from the ground state's magnetic order, with atoms held and without spin–orbit coupling. The less a crystal screens, the more exact exchange it needs. In our tests against 125 nonmagnetic solids' measured gaps, HSE06 was mostly nearer where PBE0 gave under 5 eV, which averaged 0.5 too wide. PBE0 was nearer above. Beyond 6.5 eV both fell short. The DFT code gives the levels and the moments, and our own scripts find the band edges among them."}, "notes": ["The DFT code calculated the crystal as relaxed in r²SCAN, with no atom moved, in r²SCANh, which has 10% exact exchange at every range, with the rest of exchange and correlation from r²SCAN."], "structure": {"cell": {"a": 5.672, "c": 11.203}, "sites": [["Zn", "4a", 0, 0, 0], ["Ge", "4b", 0, 0, 0.5], ["As", "8d", 0.2509, 0.25, 0.125]], "relaxed_in": "r²SCAN", "starting_structure": "a measured one from the Crystallography Open Database"}, "values": {"band_gap_by_r²SCANh_in_eV": 1.08}, "notes_on_the_results": {"notes": ["Band gap (r²SCANh): 1.08 eV, direct, at Γ. r²SCAN's own gap is 0.60 eV, and direct."]}, "run_times": {"this_calculation": ["r²SCANh single point (8 atoms, 75 k-points): 23 s on 16 vCPUs (Intel Xeon).", "r²SCANh single point with band energies (8 atoms, 75 k-points, bands at 2 k-points): 88 s on 16 vCPUs (Intel Xeon).", "Together these used 30 vCPU-minutes."]}}